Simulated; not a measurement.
{"formula": "Bi4Ge3O12", "space_group": "I-43d", "property": "relaxed structure and ground state", "method": {"name": "r²SCAN0", "program": "dft", "in_general": "The crystal is relaxed with density functional theory in a plane-wave PAW code, using r²SCAN0, a hybrid of r²SCAN with a quarter of exact exchange, with spin. DFT starts from a learned potential's guess (PET-MAD or PET-OMat) where that lies near the starting structure, and from the starting structure too where the guess goes far. A few collinear magnetic orders are tried wherever a moment survives, and the relaxation keeps the starting symmetry unless such an order lowers it. All this is at 0 K, for perfectly ordered crystals, without zero-point energy, spin–orbit coupling, a Hubbard U or long-range dispersion forces. Here r²SCAN relaxes each crystal first and searches its magnetic orders. r²SCAN0 then relaxes it again on a coarser k-mesh, and its energy is corrected to the usual mesh by the change that r²SCAN shows between the two. In HSE06, where we tested it, that leaves an error of about 2 meV per atom in an insulator, and up to 20 in a metal. Where both functionals give a crystal no moments and a gap of over 0.15 eV, and r²SCAN shows that the coarser mesh displaces its structure, that is corrected in the same way.", "caveats": ["Spin–orbit coupling, which is left out, may narrow this gap. In our tests on 266 insulators with bismuth, pooled over methods from PBE and r²SCAN to hybrids and G₀W₀, it took 0.45 eV off the gap in the median, and up to 1.7."]}, "structure": {"cell": {"a": 10.505}, "sites": [["Bi", "16c", 0.088, 0.088, 0.088], ["Ge", "12a", 0.375, 0, 0.25], ["O", "48e", 0.037, 0.1225, 0.6819]], "relaxed_in": "r²SCAN0", "starting_structure": "a measured one from the Crystallography Open Database", "before_relaxation": {"space_group": "I-43d", "cell": {"a": 10.524}, "sites": [["Bi", "16c", 0.0875, 0.0875, 0.0875], ["Ge", "12a", 0.375, 0, 0.25], ["O", "48e", 0.0377, 0.1233, 0.6805]]}}, "values": {"volume_Å3_per_atom": 15.26, "density_g_per_cm3": 7.14, "formation_energy_eV_per_atom": -1.573, "band_gap_eV": 6.16, "least_direct_gap_eV": 6.19, "magnetic_order": "none"}, "measured": ["Measured at an unlisted temperature: a = 10.524 Å (Kristallografiya 35, 361, 1990; COD 1536787). The relaxed volume is 0.5% smaller. In the measured cell, the relaxed fractional coordinates put every atom within 0.02 Å of its measured place."], "notes_on_the_results": {"notes": ["Relaxed Bi₄Ge₃O₁₂: space group I-43d, 38 atoms in the primitive cell, 15.26 Å³ per atom, 7.14 g/cm³", "Neighbours: Bi has 6 O (3 at 2.14 and 3 at 2.63 Å) [BiO₃ trigonal pyramid]. Ge has 4 O at 1.74 Å [GeO₄ tetrahedron, angles 106 to 116°]. O has 1 Ge at 1.74 Å and 2 Bi at 2.14 and 2.63 Å. The shortest Bi–Ge distance is 3.58 Å and Bi–Bi 3.87 Å.", "Formation energy: −1.573 eV per atom, from rhombohedral Bi (space group R-3m), Ge (space group Fd-3m) and O₂ molecules.", "Magnetism: no moments.", "r²SCAN had relaxed the crystal to 15.42 Å³ per atom.", "Band gap (r²SCAN0): 6.16 eV, indirect, from H to a point near k = (0.6, 0, 0). At their nearest, the two edges' k-points lie 0.24 Å⁻¹ apart. The least direct gap is 6.19 eV, at a point near k = (0.8, 0, 0). Spin–orbit coupling, which is left out, may narrow this gap. In our tests on 266 insulators with bismuth, pooled over methods from PBE and r²SCAN to hybrids and G₀W₀, it took 0.45 eV off the gap in the median, and up to 1.7. On this structure r²SCAN's gap is 4.31 eV, and its least direct gap is 4.34 eV. Here k is in the reciprocal axes of the conventional cell."]}, "run_times": {"this_calculation": ["The learned potential PET-MAD, first guess at the structure, which DFT may not use (38 atoms): 11 s on 4 vCPUs (AMD EPYC).", "r²SCAN single point, 4 runs (38 atoms): from 12 s (2×2×2 k-mesh) to 1.7 min (3×3×3 k-mesh, spin-polarised) on 4 vCPUs (Intel Xeon), summing to 4.1 min.", "r²SCAN relaxation (38 atoms, 3×3×3 k-mesh, 6 steps): 32 s on 16 vCPUs (Intel Xeon).", "r²SCAN0 relaxation (38 atoms, 2×2×2 k-mesh, 7 steps): 8.1 min on 16 vCPUs (Intel Xeon).", "r²SCAN single point with band energies, 2 runs (38 atoms, 3×3×3 k-mesh): 18 s (bands at 11 k-points) and 23 s (bands at 23 k-points) on 16 vCPUs (AMD EPYC).", "r²SCAN0 single point with band energies (38 atoms, 2×2×2 k-mesh, bands at 2 k-points): 1.7 min on 16 vCPUs (AMD EPYC).", "Together these used 3.2 vCPU-hours."]}}